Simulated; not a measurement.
{"formula": "In7GeIrO8", "space_group": "F-43m", "property": "spin–orbit splittings at the band edges", "method": {"name": "r²SCAN with spin–orbit coupling", "program": "dft", "known_error": "In our tests on 11 semiconductors with no atom heavier than tellurium, r²SCAN's split-off energies were typically 5% under the measured ones (in Carrier and Wei, arXiv:cond-mat/0403409), while its gaps are usually too narrow, and its spin splittings have had only one test against measurement (Sakano et al., arXiv:1205.3005)."}, "notes": ["The bands, and so the gap, were made self-consistent with spin–orbit coupling, with no atom moved.", "The remaining notes are on the crystal's structure and ground state.", "The gap of an oxide of Zn, Cd, In or tetravalent Sn in r²SCAN is often half the real one."], "values": {"r²SCAN_gap_without_the_coupling_eV": 0.81, "r²SCAN_gap_with_the_coupling_eV": 0.71, "valence_top_at": "L", "conduction_bottom_at": "Γ", "valence_spin_splitting_meV": 0, "valence_spin_splitting_coefficient_α_eV_Å": "under 0.05", "conduction_spin_splitting_meV": 0, "conduction_spin_splitting_coefficient_α_eV_Å": "under 0.05"}, "structure": {"cell": {"a": 10.162}, "sites": [["In", "4a", 0, 0, 0], ["In", "24g", 0.5006, 0.25, 0.25], ["Ge", "4b", 0.5, 0.5, 0.5], ["Ir", "4c", 0.25, 0.25, 0.25], ["O", "16e", 0.6011, 0.6011, 0.6011], ["O", "16e", 0.8796, 0.8796, 0.8796]], "relaxed_in": "r²SCAN", "starting_structure": "a calculated one from the Materials Project"}, "ground_state": {"method": "r²SCAN", "program": "dft", "energy_above_hull_meV_per_atom": 0, "magnetic_order": "none"}, "notes_on_the_results": {"notes": ["Without the coupling, neither edge is a threefold level that lies clear of the other bands, so no split-off energy is given.", "Spins at the valence edge: the band's two branches lie within 1 meV of each other. Near L they have no splitting that is linear in k, or one with a coefficient under 0.05 eV Å.", "Spins at the conduction edge: the band's two branches lie within 1 meV of each other. Near Γ they have no splitting that is linear in k, or one with a coefficient under 0.05 eV Å."]}, "run_times": {"this_property": ["r²SCAN+SOC single point with band energies (17 atoms, 4×4×4 k-mesh, with a search for the band edges): 1.9 min on 16 vCPUs (AMD EPYC)."]}}